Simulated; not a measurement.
{"formula": "LaPdCu4", "space_group": "P-6m2", "property": "orbital make-up of the electronic states", "method": {"name": "r²SCAN, with Löwdin's projections of the states", "program": "our DFT code", "known_error": "In our tests on 61 crystals, our DFT code and VASP agreed within 0.05 eV on a centre and 1 point on a share nine times in ten, but another choice of orbitals often changes a share by 10 to 60% of itself, and typically moves a centre by 0.1 eV, or by 0.3 for an early metal's d and 0.7 for a metal's p."}, "notes": ["Our DFT code projects the states on free atoms' orbitals, made orthogonal by Löwdin's method, and our own script averages over energy, so counts and shares are approximate.", "A shell's centre is the mean energy of the middle 80% of its filled states, over all its element's atoms, and its marks are the means around their 10% and 90% points. Its count includes its share of the bonds, so a formally empty shell has one too.", "Energies are from the Fermi level, and states are counted down to −12 eV, or −17 for La 5d. A shell may have gaps between its marks, so its centre is a mean and needn't be a level. Weight in a distant band can pull a mark far out, and the centre too.", "Densities of states are of both spins, and are converged to about 5%, except beside narrow peaks and in dips. Those at the Fermi level are averaged over about 0.1 eV, so beside a steep edge they take in its tail.", "The d shell of La is wide enough to take in part of the neighbours' states, so its weight in the filled states and at the Fermi level can be too high.", "The f shell of La is empty in the free atom, so its count is mixed in from other states, and its weight in the filled states and at the Fermi level depends much on the projection."], "caution": "Some of these results are doubtful; see the notes after them.", "structure": {"cell": {"a": 5.171, "c": 4.176}, "sites": [["La", "1a", 0, 0, 0], ["Pd", "1c", "1/3", "2/3", 0], ["Cu", "1e", "2/3", "1/3", 0], ["Cu", "3k", 0.5039, 0.4961, 0.5]], "relaxed_in": "r²SCAN", "starting_structure": "a calculated one, made by putting other elements into a structure from the Materials Project or the Crystallography Open Database and relaxing it with the learned potential PET-OMat"}, "values": {"filled_shells": {"La 5d": {"electrons_per_atom": 2.3, "centre_eV": -2.96, "lower_mark_eV": -5.5, "upper_mark_eV": -0.3}, "La 4f": {"electrons_per_atom": 0.2, "centre_eV": -2.7, "lower_mark_eV": -4.6, "upper_mark_eV": -0.5}, "Pd 4d": {"electrons_per_atom": 9.3, "centre_eV": -3.51, "lower_mark_eV": -5.0, "upper_mark_eV": -1.9}, "Cu 3d": {"electrons_per_atom": 9.7, "centre_eV": -3.13, "lower_mark_eV": -4.3, "upper_mark_eV": -2.1}}, "states_at_the_fermi_level_per_eV_per_atom": 0.47, "mean_states_per_eV_per_atom_in_ranges_from_the_fermi_level": {"−1.5 to 0 eV": 0.34, "−0.3 to 0 eV": 0.47, "0 to 0.3 eV": 0.49, "0 to 1.5 eV": 0.57}, "shares_at_the_fermi_level_percent": {"La 5d": 30, "Cu 3d": 17, "Pd 4d": 7, "La 4f": 2, "the rest": 44}, "states_at_the_fermi_level_per_eV_per_atom_of_its_element": {"La 5d": 0.86, "La 4f": 0.054, "Pd 4d": 0.19, "Cu 3d": 0.12}}, "ground_state": {"method": "r²SCAN", "program": "our DFT code", "energy_above_hull_meV_per_atom": 34, "magnetic_order": "none"}, "notes_on_the_results": {"notes": ["Within 1.5 eV of the Fermi level the density of states, per eV and atom and averaged over about 0.1 eV, is highest (0.90) at +0.50 eV. Within 1.5 eV of the Fermi level it is lowest (0.27) at −0.50 eV.", "The rest of the states lies in shells that aren't named, such as most elements' outer s, or in no orbital, as between the atoms. At the Fermi level it is so large that the named shells are a poor description. Most metals' empty p shells aren't projected on, so their neighbours' counts and shares take in part of that weight.", "The remaining notes are on the crystal's structure and ground state.", "The crystal lies 34 meV per atom above another structure of this formula, one from our own calculations in space group Cmmm."]}, "run_times": {"this_property": ["Our DFT code, r²SCAN single point with density of states (6 atoms, 576 k-points, 3,600-point k-mesh for the density of states): 64 s on 4 vCPUs (AMD EPYC)."]}}